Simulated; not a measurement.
{"formula": "CaPtIn5", "space_group": "P4/mmm", "property": "relaxed structure and formation energy", "method": {"name": "r²SCAN", "program": "dft", "known_error": "On alloys and other crystals with few anions or none in our tests, it missed measured formation enthalpies by 0.05 eV per atom and volumes by 1.5% on average. Its competing phases and elements may have used one too. Put on one zero, their energies agreed within 0.13 meV per atom in nine of ten, but about one magnetic run in fifty ended in another state."}, "notes": ["A learned potential took the relaxation's first steps, and DFT finished it. No distortion of lower symmetry was looked for, except any that an order of spins or orbitals brings, so the crystal may be unstable against one.", "The values with spin–orbit coupling rest on a further run, with no atom moved. All the others leave it out.", "The hull is built from a list of measured and predicted phases of these elements, in the same method. Most of those were relaxed by a learned potential and then loosely by DFT, which in a few left the potential's cell as it was.", "In our tests the cohesive energies of 22 transition metals missed by 0.4 eV per atom on average, and a compound carries its elements' errors in proportion.", "The states at the Fermi level are averaged over about 0.1 eV.", "A label such as In1 counts that element's sites, in the structure's order.", "The formation energy is relative to fcc Ca, fcc Pt and tetragonal In.", "Our list of phases has no other structure of this formula, so none was compared."], "structure": {"cell": {"a": 4.706, "c": 7.506}, "sites": [["Ca", "1a", 0, 0, 0], ["Pt", "1b", 0, 0, 0.5], ["In", "1c", 0.5, 0.5, 0], ["In", "4i", 0, 0.5, 0.298]], "relaxed_in": "r²SCAN", "before_relaxation": {"source": "a calculated one from the Open Quantum Materials Database", "space_group": "P4/mmm", "cell": {"a": 4.73, "c": 7.547}, "sites": [["Ca", "1a", 0, 0, 0], ["Pt", "1b", 0, 0, 0.5], ["In", "1c", 0.5, 0.5, 0], ["In", "4i", 0, 0.5, 0.2969]]}}, "values": {"formation_energy_eV_per_atom": -0.502, "energy_above_hull_meV_per_atom": 16, "cohesive_energy_eV_per_atom": 3.32, "band_gap_eV": 0.0, "states_at_fermi_level_per_eV_per_atom": 0.33, "unenhanced_sommerfeld_coefficient_mJ_per_K2_per_mol_of_atoms": 0.78, "density_g_per_cm3": 8.08, "volume_Å3_per_atom": 23.74, "magnetic_order": "none", "formation_energy_with_spin_orbit_eV_per_atom": -0.497, "band_gap_with_spin_orbit_eV": 0.0, "states_at_fermi_level_with_spin_orbit_per_eV_per_atom": 0.33, "dimensions_of_bonding": 3, "is_polar": false, "nearest_neighbours_Å": {"Pt–In": 2.8, "In–In": 3.03, "Ca–In": 3.25}, "neighbours": {"Ca": "12 In (8 at 3.25 and 4 at 3.33 Å)", "Pt": "8 In at 2.80 Å [cube]", "In1": "8 In at 3.25 Å and 4 Ca at 3.33 Å [cuboctahedron]", "In2": "2 Pt at 2.80 Å, 7 In (1 at 3.03, 2 at 3.25 and 4 at 3.33 Å) and 2 Ca at 3.25 Å"}, "shortest_distances_of_other_pairs_Å": {"Ca–Pt": 3.75}, "lowest_mixture_of_other_formulas": [{"formula": "CaIn2", "space_group": "P6_3/mmc", "share_of_atoms": 0.429, "formation_energy_eV_per_atom": -0.594, "structure_is_from": "the Materials Project"}, {"formula": "PtIn4", "space_group": "R-3m", "share_of_atoms": 0.357, "formation_energy_eV_per_atom": -0.373, "structure_is_from": "our own calculations"}, {"formula": "PtIn2", "space_group": "Fm-3m", "share_of_atoms": 0.214, "formation_energy_eV_per_atom": -0.608, "structure_is_from": "the Materials Project"}], "energy_above_that_mixture_meV_per_atom": 16}, "notes_on_the_results": {"notes": ["The relaxed crystal is itself among the listed phases, one from OQMD.", "No moments survive from a start with parallel spins."]}, "run_times": {"relaxation_and_ground_state": ["The learned potential PET-MAD, first guess at the structure, which DFT may not use (7 atoms): 14 s on 4 vCPUs (AMD EPYC).", "r²SCAN single point, 4 runs (7 atoms): from 4 s (192 k-points, light settings) to 6 s (192 k-points, spin-polarised, light settings) on 4 vCPUs, summing to 21 s.", "r²SCAN relaxation, 2 runs (7 atoms): 6 s (216 k-points, 5 steps) and 35 s (512 k-points, 4 steps) on 4 vCPUs.", "r²SCAN single point with band energies (7 atoms, 294 k-points, bands at 138 k-points): 17 s on 4 vCPUs (AMD EPYC).", "r²SCAN single point with density of states (7 atoms, 108 k-points, 864-point k-mesh for the density of states): 13 s on 4 vCPUs (Intel Xeon Platinum 8259CL).", "r²SCAN+SOC single point with density of states (7 atoms, 108 k-points, 864-point k-mesh for the density of states): 32 s on 4 vCPUs (AMD EPYC 9R45).", "Together these used 9.2 vCPU-minutes."]}}